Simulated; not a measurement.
{"formula": "CsCuF6", "space_group": "R-3m", "property": "spin–orbit splittings at the band edges", "method": {"name": "r²SCAN with spin–orbit coupling", "program": "dft", "known_error": "In our tests on 11 semiconductors with no atom heavier than tellurium, r²SCAN's split-off energies were typically 5% under the measured ones (in Carrier and Wei, arXiv:cond-mat/0403409), while its gaps are usually too narrow, and its spin splittings have had only one test against measurement (Sakano et al., arXiv:1205.3005)."}, "notes": ["The bands, and so the gap, were made self-consistent with spin–orbit coupling, with no atom moved.", "The crystal has an inversion, which with time reversal keeps every level twofold, so no band's spins are split.", "Coordinates of k are in the reciprocal axes of the conventional cell.", "The remaining notes are on the crystal's structure and ground state.", "In our tests on oxides and fluorides of Cu or Ag that is beyond divalent, the gap in r²SCAN was typically 45 to 65% narrower than HSE06's, which may itself be too wide."], "values": {"r²SCAN_gap_without_the_coupling_eV": 1.23, "r²SCAN_gap_with_the_coupling_eV": 1.21, "valence_top_at": "zone-boundary point k = (0, 0, 1.5)", "conduction_bottom_at": "zone-boundary point k = (0, 0.5, 1)", "valence_spin_splitting_meV": 0, "valence_spin_splitting_coefficient_α_eV_Å": 0, "conduction_spin_splitting_meV": 0, "conduction_spin_splitting_coefficient_α_eV_Å": 0}, "structure": {"cell": {"a": 5.758, "c": 14.34}, "sites": [["Cs", "3a", 0, 0, 0], ["Cu", "3b", 0, 0, 0.5], ["F", "18h", 0.1445, 0.8555, 0.4295]], "relaxed_in": "r²SCAN", "starting_structure": "a calculated one from the Alexandria database"}, "ground_state": {"method": "r²SCAN", "program": "dft", "energy_above_hull_meV_per_atom": 25, "magnetic_order": "none"}, "notes_on_the_results": {"notes": ["Without the coupling, the valence edge at the zone-boundary point k = (0, 0, 1.5) has three levels within 241 meV. With it, the second pair of levels there lies 43 meV lower than the first, and the third 268 meV lower. The closest fit to one threefold level has a split-off energy of 60 meV. That doesn't count as a value, since unrelated levels can fit an energy so far under their spread by chance.", "Without the coupling, the conduction edge isn't a threefold level that lies clear of the other bands, so it gets no split-off energy."]}, "run_times": {"this_property": ["r²SCAN+SOC single point with band energies (8 atoms, 4×4×4 k-mesh, with a search for the band edges over many further k-points): 8 s on 16 vCPUs (Intel Xeon)."]}}